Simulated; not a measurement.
{"subject": "a clean grain boundary", "material": "Zr (hcp)", "boundary": "(20-23)[1-210] symmetric tilt boundary", "method": "Plane-wave PAW DFT in our DFT code, at 0 K, without vibrations or spin–orbit coupling. The cell is a periodic bicrystal of 48 atoms, with two equivalent boundaries about 13 Å apart. r²SCAN relaxed its atoms (to 0.01 eV/Å, from a shaken start in place of the program's test for saddles) and its third vector, with the other two held at r²SCAN's bulk lattice. The boundary's energy is the bicrystal's excess over the perfect crystal, on the same k-points in the plane. The work of separation is the energy to part one boundary into two faces in the same repeat, so it has no plastic work and no larger reconstruction. The faces are as the cut leaves them, and may keep part of the boundary. r²SCAN relaxed the faces on a coarser mesh, and their energy is on the bicrystal's. The values in PBEsol and RPBE are single points on r²SCAN's structures, scaled evenly to each method's own bulk volume. The bicrystal's mesh has 78 k-points, a Gaussian smearing of 0.15 eV is extrapolated to none, and the smooth cutoff's middle is 450 eV in r²SCAN, 450 eV in PBEsol and 450 eV in RPBE. The search for lower electronic states was on for these energies.", "search": "Potentials only proposed the structures. 2,197 trials, many with annealing, varied the grains' slide and the boundary's number of atoms, in repeats of up to 2 coincidence cells. Most ran on the learned potential NEP89, and the learned potential PET-MAD ranked the best. The first two searches, which were independent, ended on the same energy. r²SCAN relaxed 4 candidates, and this is the lowest that ended soundly, or the simplest within 0.003 J/m² plus 0.7% of it. The cut is the weakest that the potential found among 33 flat and wavy ones, with the two weakest compared in r²SCAN.", "lab_check": "This sort missed its lab check, of clean boundaries in metals. The median of three of our higher-energy boundaries stood for a polycrystal. The energies were measured hot, and ours are at 0 K. Works of separation are unchecked.", "our_tests": "These are of samples from all our crystals. Of 62 boundaries searched again, about three times as long and from other seeds, 4 fell by 3 to 5% in energy and no other by over 1%. In 30, grains 1.7 times as thick changed the energy by 1.3% on average (at most 6.5%), and the excess volume by 0.03 Å (10% of its mean). Relaxing 13 again, with no symmetry and the program's own tolerances and test for saddles, left 12 within 0.5%, while one grain of the other transformed. On six, VASP's r²SCAN was within 3% of our DFT code's in the work of separation, and in the energy within 4%, or 0.003 J/m² for a twin of 0.02.", "doubts": ["In our r²SCAN single points the ω phase lies about 15 meV an atom below hcp, so an ω-like core would be favoured.", "Some of these results are doubtful; see the notes after them."], "geometry": {"relation": "The upper grain is the lower one turned by 180° about the boundary's normal.", "disorientation_deg": 78, "lower_grain's_directions": {"x": "[1-210]", "y": "[30-3-4]"}, "r²SCAN_lattice_constants_A": [3.245, 3.245, 5.154], "in_series": ["symmetric tilt about [1-210], at 102° (the tilt angle, which is 0° on (0001))", "twins by 180° about the boundary's normal"]}, "boundary_energy_J_m2": {"r²SCAN": 0.572, "PBEsol": 0.504, "RPBE": 0.526}, "work_of_separation_J_m2": {"r²SCAN": 2.98, "PBEsol": 3.15, "RPBE": 2.58}, "agreement": "The methods agree on the sign of the boundary's energy, and span 12% of r²SCAN's value. The methods agree on the sign of the work of separation, and span 19% of r²SCAN's value.", "r²SCAN_plain_faces": {"about": "r²SCAN relaxed the perfect crystal's slab, 14 Å thick or more and in its smallest repeat, at the flat cut on this plane that the potential found weakest. Where the grains' planes differ, it's the mean of their two slabs. The work to those faces is the work of that cleaving less the boundary's energy.", "work_of_cleaving_the_perfect_crystal_J_m2": 3.54, "work_of_separation_to_those_faces_J_m2": 2.97}, "r²SCAN_form": {"about": "A bond joins atoms within 3.9 Å. An atom is disturbed if its nearest shells, of twelve or more atoms, lie, as a root mean square, over a tenth of the shortest bond from their places in either grain. A hole's radius is the distance from its middle to the nearest nucleus. Counts are for one boundary.", "excess_volume_A3_per_A2": 0.04, "repeat_in_coincidence_cells": 1, "repeat's_area_A2": 43.2, "the_boundary's_plane_is": "no mirror or glide plane", "disturbed_atoms_per_nm2": 23.1, "net_bonds_missing_per_nm2": 0.0, "bonds_cut_in_separation_per_nm2": 39.3, "shortest_distances_A": {"bicrystal": {"Zr–Zr": 2.79}, "bulk": {"Zr–Zr": 3.19}}, "roomiest_hole's_radius_A": {"bicrystal": 2.29, "bulk": 2.27}}, "r²SCAN_sites": {"about": "The 12 most disturbed of the boundary's unlike sites, and then the bulk's.", "columns": ["element", "height_over_the_boundary_A", "in_each_repeat", "bonds", "shortest_bond_A", "mean_bond_A", "voronoi_volume_A3"], "rows": [["Zr", -1.47, 1, 11, 2.85, 3.11, 21.7], ["Zr", -1.54, 1, 13, 3.02, 3.33, 25.1], ["Zr", 0.68, 1, 11, 2.79, 3.11, 21.7], ["Zr", 2.47, 1, 11, 3.04, 3.15, 22.8], ["Zr", 0.92, 1, 13, 3.07, 3.35, 25.5], ["Zr", 1.15, 1, 12, 2.96, 3.24, 23.7], ["Zr", 2.34, 1, 13, 3.14, 3.3, 24.7], ["Zr", 0.14, 1, 12, 3.04, 3.22, 23.4], ["Zr", -1.13, 1, 12, 3.08, 3.18, 22.6], ["Zr", -1.73, 1, 12, 3.02, 3.27, 24.5], ["Zr", -3.06, 1, 12, 3.17, 3.22, 23.5], ["Zr", -4.16, 1, 12, 2.85, 3.25, 23.8], ["Zr", "bulk", null, 12, 3.19, 3.22, 23.5]]}, "r²SCAN_other_forms": [{"repeat_in_coincidence_cells": 1, "boundary_energy_J_m2": 0.575, "excess_volume_A3_per_A2": 0.04}], "r²SCAN_structure": {"about": "The relaxed bicrystal, in Cartesian Å. One boundary lies at z = 13.09, and the other at about 0.", "cell": [[3.245, 0.0, 0.0], [1.623, 13.317, 0.0], [0.0, 0.0, 26.175]], "atoms": ["Zr 0.81 1.67 0.14", "Zr 2.43 10.79 0.68", "Zr 0.81 5.00 0.92", "Zr 4.06 8.06 1.15", "Zr 4.06 12.91 2.34", "Zr 2.43 2.75 2.47", "Zr 2.43 10.10 3.38", "Zr 2.43 6.78 3.45", "Zr 0.81 4.39 4.55", "Zr 0.81 1.16 4.67", "Zr 4.06 11.82 5.49", "Zr 4.06 8.66 5.67", "Zr 2.43 6.20 6.66", "Zr 2.43 2.93 6.79", "Zr 0.81 0.21 7.66", "Zr 2.43 10.37 7.87", "Zr 0.81 4.81 8.93", "Zr 4.06 7.95 8.99", "Zr 2.43 2.05 9.66", "Zr 4.06 12.04 10.03", "Zr 2.43 9.63 11.36", "Zr 2.43 6.61 11.54", "Zr 0.81 3.88 11.62", "Zr 0.81 0.64 11.96", "Zr 4.06 11.65 13.22", "Zr 2.43 2.53 13.77", "Zr 4.06 8.32 14.01", "Zr 0.81 5.26 14.24", "Zr 0.81 0.41 15.43", "Zr 2.43 10.57 15.56", "Zr 2.43 3.22 16.47", "Zr 2.43 6.53 16.54", "Zr 4.06 8.93 17.64", "Zr 4.06 12.16 17.75", "Zr 0.81 1.49 18.58", "Zr 0.81 4.66 18.76", "Zr 2.43 7.11 19.75", "Zr 2.43 10.39 19.88", "Zr 4.06 13.11 20.75", "Zr 2.43 2.95 20.96", "Zr 4.06 8.50 22.02", "Zr 0.81 5.37 22.08", "Zr 2.43 11.27 22.75", "Zr 0.81 1.28 23.11", "Zr 2.43 3.69 24.45", "Zr 2.43 6.70 24.63", "Zr 4.06 9.44 24.70", "Zr 4.06 12.67 25.04"]}, "notes_on_the_results": {"doubts": ["With all its atoms free, the cleaved cell's thin grains or its second boundary changed, and r²SCAN's work of separation was 2.66 J/m². So the half of it around that boundary was held, which can leave the work a few per cent high.", "The grains are distorted even in their middles (an atom's neighbours lie up to 0.13 Å from their places), so the two boundaries interact. ", "Its other forms may differ from it only in their grains' thickness.", "In r²SCAN and RPBE the cleaved cell is spin-polarised."]}, "run_times": ["search for the boundary's low forms, on the learned potential NEP89 (in LAMMPS) and the learned potential PET-MAD, 2 runs: 277 to 406 s each on 16 vCPUs (AMD EPYC).", "r²SCAN relaxation of the bulk, in our DFT code (2 atoms): 30 s on 16 vCPUs (AMD EPYC).", "r²SCAN relaxation of one form of the boundary, with single points of it and of the perfect crystal, in our DFT code, 4 runs (48 to 52 atoms): 248 to 539 s each on 16 vCPUs (AMD EPYC, Intel Xeon, Intel Xeon 6975P-C).", "r²SCAN single points of the bicrystal and the perfect crystal, in our DFT code (48 atoms): 701 s on 16 vCPUs (AMD EPYC).", "search for the weakest cut, on the learned potential PET-MAD, 2 runs (48 atoms): 44 to 50 s each on 16 vCPUs (AMD EPYC, Intel Xeon).", "r²SCAN relaxation and single point of the cleaved cell, in our DFT code, 4 runs (48 atoms): 9,574 to 22,080 s each on 16 vCPUs (Intel Xeon, Intel Xeon 6975P-C).", "PBEsol relaxation of the bulk, in our DFT code (2 atoms): 18 s on 16 vCPUs (AMD EPYC).", "PBEsol single points of the bicrystal and the perfect crystal, in our DFT code (48 atoms): 22 s on one H100.", "PBEsol single point of the cleaved cell, in our DFT code (48 atoms): 25 s on one H100.", "RPBE relaxation of the bulk, in our DFT code (2 atoms): 19 s on 16 vCPUs (AMD EPYC).", "RPBE single points of the bicrystal and the perfect crystal, in our DFT code (48 atoms): 30 s on one H100.", "RPBE single point of the cleaved cell, in our DFT code (48 atoms): 52 s on one H100.", "r²SCAN single points of the bicrystal and the perfect crystal, in our DFT code (52 atoms): 43 s on one H100.", "search for the perfect crystal's weakest flat cut, on the learned potential PET-MAD (26 atoms): 15 s on 8 vCPUs (AMD EPYC).", "r²SCAN relaxation and single point of the cleaved cell, in our DFT code (26 atoms): 136 s on one H100."]}